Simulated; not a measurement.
{"formula": "Rb2MgZnCl6", "space_group": "R-3m", "property": "effective masses", "method": {"name": "r²SCAN+rVV10 without spin–orbit coupling or phonons, as the bare bands' conductivity masses, averaged over each edge's carriers at 300 K", "program": "The DFT code and BoltzTraP2 26.3.1", "known_error": "In our tests against HSE06 with spin–orbit coupling, r²SCAN's mean masses were 8% off for the electrons of 12 semiconductors and 13% off for the holes of nine, which were mostly too light."}, "notes": ["A carrier's mass is the harmonic mean over directions.", "The distance to the next band is the least at one k-point, among the states within 0.1 eV of the edge.", "A density-of-states mass gives the effective density of states at 300 K, and can lie under the conductivity mass where a band isn't parabolic.", "The remaining notes are on the crystal's structure and ground state.", "The gap of a halide in r²SCAN+rVV10 is typically 25 to 35% too narrow, by our tests."], "structure": {"cell": {"a": 6.994, "c": 35.041}, "sites": [["Rb", "6c", 0, 0, 0.1249], ["Rb", "6c", 0, 0, 0.2908], ["Mg", "3a", 0, 0, 0], ["Mg", "3b", 0, 0, 0.5], ["Zn", "6c", 0, 0, 0.4132], ["Cl", "18h", 0.1612, 0.8388, 0.4566], ["Cl", "18h", 0.1661, 0.8339, 0.6257]], "relaxed_in": "r²SCAN+rVV10", "starting_structure": "a calculated one from the Alexandria database"}, "values": {"electron_mass_mₑ": 0.56, "electron_masses_by_direction_mₑ": {"in the ab plane": 0.42, "along c": 1.8}, "electron_density_of_states_mass_mₑ": 0.62, "effective_density_of_conduction_states_at_300_K_per_cm3": 1.2e+19, "conduction_bottom_at": "Γ", "distance_to_the_next_conduction_band_eV": 0.8, "hole_mass_mₑ": 2.7, "hole_masses_by_direction_mₑ": {"in the ab plane": 2.2, "along c": 4.8}, "hole_density_of_states_mass_mₑ": 2.3, "effective_density_of_valence_states_at_300_K_per_cm3": 8.9e+19, "valence_top_at": "Γ", "distance_to_the_next_valence_band_eV": 0.03}, "ground_state": {"method": "r²SCAN+rVV10", "program": "dft", "energy_above_hull_meV_per_atom": 11, "magnetic_order": "none"}, "run_times": {"this_property": ["r²SCAN+rVV10 single point with band energies, 6 runs (20 atoms, 25 k-points): from 6 s (bands at 16 k-points) to 64 s (bands at 320 k-points) on 16 vCPUs (Intel Xeon), summing to 2.9 min.", "BoltzTraP2, band interpolation and Boltzmann transport (20 atoms, 13 bands, 282 irreducible k-points): 8 s on 4 vCPUs (Intel Xeon).", "Together these used 47 vCPU-minutes."]}}